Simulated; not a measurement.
{"formula": "GaAl7N8", "space_group": "Cm", "property": "a dopant's or impurity's charge states, levels and formation energy", "of": {"defect": "Na on Al's site", "site": ["Al", "2a", 0.5827, 0, 0.666]}, "series": ["Guests on Al's site in GaAl7N8 (Cm)", "Na on Al's site in different crystals"], "results": {"r²SCAN": {"method": {"name": "r²SCAN supercell at one k-point, searched from several starting structures in PBEsol, corrected for its size, and set against HSE06's band edges, with the energies of the states that are stable or nearly so from a larger supercell of 128 atoms", "program": "VASP 6.6.1 for the supercells and the alignment of the band edges, and our DFT code for the host's permittivities, gap in HSE06 and competing phases, with our own scripts for the search, the relaxations and the size correction", "known_error": "As it's run here, against 16 measured levels of s and p elements on a site (12 in Si or Ge), this method was 0.09 eV off on average, or 7% of the gap (34% at worst), where guessing mid-gap is 31% off. That passed our mark. It gave no value for 2 more. The tests of the method as it's run here weren't blind: the calculation, and our rules for which values count, were refined after results on those cases had been seen, though nothing was fitted to them. Localised holes have come out as much as 0.8 eV too deep, which for Zn in Ga₂O₃ was 108% of the measured depth. Formation energies were checked only for 8 interstitial 3d metals in Si, and were 0.43 eV (16%) from measured ones on average, and mostly too low.", "formation_energies": "They are VASP's, all lowered by 0.02 eV, which is our DFT code's difference from it on single points at a charge of −2, each with its own elements. That is because VASP's PAW files here are lighter."}, "values": {"host_band_gap_in_HSE06_eV": 5.23, "stable_charges": [0, -1, -2], "further_charges_may_be_stable": true, "transition_levels": [{"charges": "0/-1", "above_valence_band_eV": null, "below_conduction_band_eV": null}, {"charges": "-1/-2", "rests_on": "the carrier's orbital in the distorted cell without it, which avoids self-interaction", "above_valence_band_eV": 2.25, "below_conduction_band_eV": 2.98, "kind": "hole localised at the defect"}], "formation_energy_with_fermi_level_at_valence_band_top_eV": {"0": null, "-1": 6.64, "-2": 8.89}, "formation_energy_with_fermi_level_in_mid_gap_eV": 3.67, "growth_for_these_energies": {"favours_the_defect": "most", "chemical_potentials_from_elements_at_0_K_eV": {"Na": -0.15, "Al": -2.23}, "in_equilibrium_with": ["N₂ gas at 1000 K and 1 bar", "solid Na₇Ga₁₃", "solid GaN from the Materials Project", "solid AlN from the Materials Project"]}, "unpaired_electrons": {"-1": 1, "-2": 0}, "capture_of_a_carrier": {"charge_before": -1, "captures": "electron", "zero_phonon_line_eV": 2.98, "relaxation_energy_eV": 0.62, "mean_phonon_energy_meV": 75, "huang_rhys_factor": 8.3, "classical_barrier_to_nonradiative_capture_eV": 2.21, "emission_peak_if_radiative_eV": 2.35, "emission_width_at_300_K_eV": 0.54}}, "bader_charges": {"method": "Bader's partition of r²SCAN's density in our DFT code, on VASP's structures and spins, in units of e. They are usually much smaller than formal charges.", "by_the_cell's_charge": {"−2": {"guest": 0.81, "atom_that_it_replaces": 2.5, "nearest_neighbours": [{"element": "N", "count": 4, "mean_charge": -2.39, "in_the_perfect_crystal": -2.45}]}}}, "second_code": {"method": "Our DFT code repeated the stable states in r²SCAN as single points on VASP's structures and spins, with its own PAW files and its own energies of the elements. It then searched each for a lower electronic state, with the spin free and the atoms held. The structures, the band edges, any change in a larger supercell and any hydrogen-like estimate are taken from the first calculation, so those aren't checked. For a localised carrier only the closed shell at its structure was repeated, since its energy is taken from that.", "levels_above_valence_band": {"(−1/−2)": {"VASP_eV": 2.25, "dft_eV": 2.23, "difference_as_percent_of_the_gap": -0.5}}, "formation_energy_from_the_elements_in_mid_gap": {"VASP_eV": 5.76, "dft_eV": 5.74, "difference_as_percent": -0.4}, "search_by_charge": {"−2": "It found no state more than 0.05 eV lower."}}}, "HSE06": {"method": {"name": "HSE06 supercell at one k-point, with the atoms relaxed from where r²SCAN left them after a search in PBEsol, and from its own state with a further hole, and corrected for its size, with r²SCAN's changes of energy in a larger supercell of 128 atoms", "program": "Our DFT code, after the semilocal runs in VASP 6.6.1, with our own scripts for the search, the relaxations and the size correction", "known_error": "As it's run here, against 18 measured levels of s and p elements on a site (13 in Si or Ge), this method was 0.08 eV off on average, or 9% of the gap (36% at worst), and mostly too high, where guessing mid-gap is 32% off. That passed our mark. The tests of the method as it's run here weren't blind: the calculation, and our rules for which values count, were refined after results on those cases had been seen, though nothing was fitted to them. It usually binds a localised hole less deeply than the study in r²SCAN does."}, "values": {"host_band_gap_eV": 5.23, "stable_charges": [1, 0, -1, -2], "further_charges_may_be_stable": true, "transition_levels": [{"charges": "+1/0", "above_valence_band_eV": 0.82, "below_conduction_band_eV": 4.41}, {"charges": "0/-1", "above_valence_band_eV": 1.29, "below_conduction_band_eV": 3.94}, {"charges": "-1/-2", "above_valence_band_eV": 1.82, "below_conduction_band_eV": 3.41}], "capture_of_a_carrier": {"charge_before": -1, "captures": "electron", "zero_phonon_line_eV": 3.41, "relaxation_energy_eV": 0.77, "mean_phonon_energy_meV": 74, "huang_rhys_factor": 10.4, "classical_barrier_to_nonradiative_capture_eV": 2.29, "emission_peak_if_radiative_eV": 2.65, "emission_width_at_300_K_eV": 0.59}}}, "DD-RSH-CAM": {"method": {"name": "DD-RSH-CAM supercell at one k-point, with the atoms relaxed from where r²SCAN left them after a search in PBEsol, and from its own state with a further hole, and corrected for its size, with r²SCAN's changes of energy in a larger supercell of 128 atoms", "program": "Our DFT code, after the semilocal runs in VASP 6.6.1, with our own scripts for the search, the relaxations and the size correction", "known_error": "As it's run here, against 16 measured levels of s and p elements on a site (13 in Si or Ge), this method was 0.10 eV off on average, or 10% of the gap (42% at worst), and mostly too high, where guessing mid-gap is 31% off. That passed our mark. It gave no value for 2 more. The tests of the method as it's run here weren't blind: the calculation, and our rules for which values count, were refined after results on those cases had been seen, though nothing was fitted to them. Localised holes have come out over 1 eV too deep, which for Li in MgO is over 150% of the measured depth."}, "values": {"host_band_gap_eV": 5.99, "stable_charges": [1, 0, -1, -2], "further_charges_may_be_stable": true, "transition_levels": [{"charges": "+1/0", "above_valence_band_eV": 1.49, "below_conduction_band_eV": 4.5}, {"charges": "0/-1", "above_valence_band_eV": 1.94, "below_conduction_band_eV": 4.05}, {"charges": "-1/-2", "above_valence_band_eV": 2.5, "below_conduction_band_eV": 3.49}], "capture_of_a_carrier": {"charge_before": -1, "captures": "electron", "zero_phonon_line_eV": 3.49, "relaxation_energy_eV": 0.74, "mean_phonon_energy_meV": 75, "huang_rhys_factor": 9.8, "classical_barrier_to_nonradiative_capture_eV": 2.57, "emission_peak_if_radiative_eV": 2.75, "emission_width_at_300_K_eV": 0.58}}}}, "agreement": "The functionals r²SCAN, HSE06 and DD-RSH-CAM agree that this defect can turn negative (an acceptor level), but not on whether it can also turn positive (a donor level): in r²SCAN it is stable at a charge of 0, −1 and −2; in HSE06 and DD-RSH-CAM at +1, 0, −1 and −2. A level counts here however deep it is, and needn't dope the crystal. In r²SCAN a state at a disputed charge isn't counted, so that difference may not be real. Further charges may be stable in each. Of the levels that can be compared, (+1/0) differs most: HSE06 and DD-RSH-CAM put it 16% and 25% of the way up their gaps, and differ by 9% of the gap. Levels that aren't settled in r²SCAN are left out of this comparison, and may differ more. These results aren't independent: the hybrids start from r²SCAN's structures and spins, from each other's, or from their own with a further hole, and try no other charge, and r²SCAN takes HSE06's band edges.", "formation_energy_from_the_elements_in_mid_gap": {"about": "The guest comes from its element at 0 K, and any atom that it replaces returns to its own, so no compound limits their chemical potentials. The Fermi level is in the middle of HSE06's gap, and each method has its own lowest charge there. The elements have r²SCAN's structures and magnetic orders in each method, but for weak moments and moves worth under 0.05 eV, and any change that r²SCAN found in a larger supercell is added in each, unless the notes on HSE06 say otherwise. Unless it's noted otherwise, the r²SCAN and rev-vdW-DF2 values are VASP's, shifted by our DFT code's difference from it on single points in r²SCAN. The HSE06 value comes from the same code and supercells as its levels, with no dispersion forces. The rev-vdW-DF2 value comes from single points in VASP on r²SCAN's structures and spins, at each charge within 0.5 eV of the lowest in r²SCAN. HSE06's and rev-vdW-DF2's formation energies haven't been checked against measurements.", "r²SCAN": {"program": "VASP, shifted towards our DFT code", "charge": -2, "energy_eV": 5.74}, "HSE06": {"program": "our DFT code", "charge": -2, "energy_eV": 5.76, "by_charge_with_fermi_level_at_valence_band_top_eV": {"+1": 7.06, "0": 7.88, "−1": 9.17, "−2": 10.99}}, "rev-vdW-DF2": {"program": "VASP, shifted towards our DFT code", "charge": -2, "energy_eV": 5.65}, "agreement": {"on_the_sign": "they agree", "spread_eV": 0.11, "spread_as_percent_of_the_mean_size": 2}}, "explaining_quantities": {"about": "These are for the first supercell, and the charges that came out stable, except those whose energy is only an estimate. Each functional relaxes from the last one's structure, and stops once it's predicted to gain under 8 meV more (16 in r²SCAN, after its first step), so distances may be a few hundredths of an Å off its own minimum, or still the last one's. One k-point can split bonds that should be equal, by as much as 6% for a soft centre in a narrow gap, and so a splitting of that size doesn't show a real distortion. A guest's move off its site may be false too. Orbitals are Kohn–Sham ones at the supercell's one k-point, which misses the band edges, and count from that functional's own valence-band top with no correction for the cell's charge, so they aren't transition levels. The nearest atoms needn't all be bonded.", "host_band_edges_on_r²SCAN's_structure_with_the_mean_potentials_aligned": {"r²SCAN": {"valence_band_top_eV": 0.0, "conduction_band_bottom_eV": 4.48}, "HSE06": {"valence_band_top_eV": -0.63, "conduction_band_bottom_eV": 4.59}}, "host_static_permittivity_in_r²SCAN_principal_values": [8.0, 8.0, 9.3], "r²SCAN": {"moments_and_shares": "within VASP's atomic spheres", "nearest_atoms_of_the_replaced_atom_Å": {"N": [1.89, 1.89, 1.89, 1.91]}, "by_charge": {"-1": {"nearest_atoms_Å": {"N": [2.16, 2.16, 2.2, 2.21]}, "guest_off_its_site_Å": 0.05, "largest_move_of_a_host_atom_Å": 0.36, "percent_of_the_trapped_carrier_on_the_guest": 3}, "-2": {"nearest_atoms_Å": {"N": [2.17, 2.17, 2.18, 2.21]}, "guest_off_its_site_Å": 0.01, "largest_move_of_a_host_atom_Å": 0.31, "the_cell's_moment_μB": 0, "highest_filled_orbital": {"eV": 0.7, "percent_on_the_guest": 2}, "lowest_empty_orbital": {"eV": 5.53, "percent_on_the_guest": 0}}}}, "HSE06": {"moments_and_shares": "Hirshfeld's and Voronoi's, in our DFT code", "nearest_atoms_of_the_replaced_atom_Å": {"N": [1.89, 1.89, 1.89, 1.91]}, "by_charge": {"+1": {"nearest_atoms_Å": {"N": [2.19, 2.19, 2.19, 2.23]}, "guest_off_its_site_Å": 0.09, "largest_move_of_a_host_atom_Å": 0.35, "the_cell's_moment_μB": 3, "moment_on_the_guest_μB": 0.08, "highest_filled_orbital": {"eV": 0.29, "percent_on_the_guest": 9}, "lowest_empty_orbital": {"eV": 1.44, "percent_on_the_guest": 5}}, "0": {"nearest_atoms_Å": {"N": [2.17, 2.21, 2.21, 2.22]}, "guest_off_its_site_Å": 0.06, "largest_move_of_a_host_atom_Å": 0.37, "the_cell's_moment_μB": 2, "moment_on_the_guest_μB": 0.06, "highest_filled_orbital": {"eV": 0.51, "percent_on_the_guest": 4}, "lowest_empty_orbital": {"eV": 1.7, "percent_on_the_guest": 6}}, "-1": {"nearest_atoms_Å": {"N": [2.17, 2.17, 2.22, 2.22]}, "guest_off_its_site_Å": 0.04, "largest_move_of_a_host_atom_Å": 0.38, "the_cell's_moment_μB": 1, "moment_on_the_guest_μB": 0.03, "highest_filled_orbital": {"eV": 0.6, "percent_on_the_guest": 4}, "lowest_empty_orbital": {"eV": 1.92, "percent_on_the_guest": 5}}, "-2": {"nearest_atoms_Å": {"N": [2.17, 2.17, 2.17, 2.22]}, "guest_off_its_site_Å": 0.01, "largest_move_of_a_host_atom_Å": 0.31, "the_cell's_moment_μB": 0, "highest_filled_orbital": {"eV": 0.59, "percent_on_the_guest": 4}, "lowest_empty_orbital": {"eV": 6.3, "percent_on_the_guest": 1}}}}, "DD-RSH-CAM": {"moments_and_shares": "Hirshfeld's and Voronoi's, in our DFT code", "nearest_atoms_of_the_replaced_atom_Å": {"N": [1.89, 1.89, 1.89, 1.91]}, "by_charge": {"+1": {"nearest_atoms_Å": {"N": [2.21, 2.21, 2.21, 2.22]}, "guest_off_its_site_Å": 0.12, "largest_move_of_a_host_atom_Å": 0.36, "the_cell's_moment_μB": 3, "moment_on_the_guest_μB": 0.09, "highest_filled_orbital": {"eV": 0.24, "percent_on_the_guest": 7}, "lowest_empty_orbital": {"eV": 2.65, "percent_on_the_guest": 8}}, "0": {"nearest_atoms_Å": {"N": [2.16, 2.21, 2.21, 2.23]}, "guest_off_its_site_Å": 0.06, "largest_move_of_a_host_atom_Å": 0.37, "the_cell's_moment_μB": 2, "moment_on_the_guest_μB": 0.06, "highest_filled_orbital": {"eV": 0.52, "percent_on_the_guest": 4}, "lowest_empty_orbital": {"eV": 2.94, "percent_on_the_guest": 7}}, "-1": {"nearest_atoms_Å": {"N": [2.17, 2.17, 2.22, 2.23]}, "guest_off_its_site_Å": 0.03, "largest_move_of_a_host_atom_Å": 0.37, "the_cell's_moment_μB": 1, "moment_on_the_guest_μB": 0.03, "highest_filled_orbital": {"eV": 0.6, "percent_on_the_guest": 4}, "lowest_empty_orbital": {"eV": 3.14, "percent_on_the_guest": 6}}, "-2": {"nearest_atoms_Å": {"N": [2.17, 2.18, 2.18, 2.22]}, "guest_off_its_site_Å": 0.01, "largest_move_of_a_host_atom_Å": 0.31, "the_cell's_moment_μB": 0, "highest_filled_orbital": {"eV": 0.6, "percent_on_the_guest": 4}, "lowest_empty_orbital": {"eV": 7.15, "percent_on_the_guest": 1}}}}}, "structure": {"host": {"relaxed_in": "r²SCAN", "relaxed_by": "our DFT code", "cell": {"a": 10.019, "b": 6.231, "c": 7.364, "beta": 132.87}, "sites": [["Ga", "2a", 0, 0, 0], ["Al", "2a", 0.0854, 0, 0.6667], ["Al", "2a", 0.5012, 0, 0.0005], ["Al", "2a", 0.5827, 0, 0.666], ["Al", "4b", 0.2511, 0.2502, 0.5008], ["Al", "4b", 0.3348, 0.2494, 0.1681], ["N", "2a", 0.3109, 0, 0.0007], ["N", "2a", 0.3929, 0, 0.6667], ["N", "2a", 0.8052, 0, 1], ["N", "2a", 0.8928, 0, 0.6602], ["N", "4b", 0.0613, 0.2506, 0.5008], ["N", "4b", 0.1471, 0.2548, 0.1709]], "starting_structure": "an ordered model of a disordered alloy, made by putting other elements into a structure from the Materials Project or the Crystallography Open Database and relaxing it with the learned potential PET-OMat"}, "defect_in_r²SCAN": {"supercell_vectors_Å": [[-5.009, -6.231, -5.396], [5.009, -6.231, 5.396], [-5.01, -6.231, 5.398]], "the_16_nearest_atoms_from_the_guest_by_charge_Å": {"-1": [["N", 0.68, -1.77, -1.05], ["N", 0.68, 1.77, -1.05], ["N", 0.65, 0.0, 2.1], ["N", -2.21, 0.0, -0.01], ["Al", 2.49, -1.58, -0.95], ["Al", 2.49, 1.58, -0.95], ["Ga", 2.57, 0.0, 1.75], ["Al", -2.54, 1.55, -0.92], ["Al", -2.54, -1.55, -0.92], ["Al", 0.01, 3.12, -0.06], ["Al", 0.01, -3.12, -0.06], ["Al", -2.58, 0.0, 1.77], ["N", 3.13, 0.0, -0.09], ["Al", 0.0, -1.58, -2.72], ["Al", 0.0, 1.58, -2.72], ["Al", -0.04, -1.62, 2.72]], "-2": [["N", 0.64, 0.0, 2.07], ["N", 0.72, -1.78, -1.02], ["N", 0.72, 1.78, -1.02], ["N", -2.21, 0.0, 0.02], ["Al", -2.52, 1.55, -0.88], ["Al", -2.52, -1.55, -0.88], ["Ga", 2.5, 0.0, 1.82], ["Al", -2.51, 0.0, 1.82], ["Al", 2.52, -1.57, -0.9], ["Al", 2.52, 1.57, -0.9], ["Al", 0.03, 1.59, -2.68], ["Al", 0.03, -1.59, -2.68], ["Al", 0.05, -3.12, -0.01], ["Al", 0.05, 3.12, -0.01], ["N", 3.15, 0.0, -0.03], ["Al", 0.03, -1.55, 2.75]]}}}, "notes": {"on all the methods": ["Charges from +2 to −2 were calculated, in a supercell of 64 atoms whose images lie 9.6 Å apart. There, at one mean-value k-point, away from Γ, VASP relaxed 149 defect structures with PBEsol, and then, with r²SCAN, the best at each charge that the defect held. A relaxation stops, often at its first step in the second functional, once it is predicted to gain under 4 meV more in the first or 8 meV in the second (16 after its first step), and that gain is counted. One that runs out of steps may have up to 50 meV left. The size correction (after Kumagai and Oba) uses a static permittivity of 8.0 to 9.3 by axis. Of the structures in PBEsol, 28 began from random distortions on the reported site, at charges of +2, +1, 0, −1 and −2. Where PBEsol left other forms near the best there, the lowest few were relaxed in r²SCAN too. Last, three in PBEsol began from the best structure of a nearby charge. That stage found no clearly lower state that is counted. Each of three sites of Al had its own search through the charges. The numbers here are for the site Al3, on which the defect costs least in PBEsol at a charge of −2. Of the five sites that Al has, only three were calculated.", "The levels on the other sites are only for information, and are from r²SCAN's energies in the first supercell, counted from HSE06's valence-band top. On Al5 it costs 0.06 eV more in mid-gap, and has (0/−1) not settled; (−1/−2) at 2.23 eV. On Al4 it costs 0.15 eV more in mid-gap, and has (+4/−1) unsettled at 0.46 eV; (−1/−2) at 2.24 eV. So a lower state on another site may have been missed.", "Only the nearest neighbours are listed, so longer bonds may be left out.", "An element's sites are numbered in the order in which the structure lists them.", "Every value leaves out spin–orbit coupling, which in r²SCAN hardly changes the host's gap.", "The host was relaxed with its symmetry kept. On a coarser k-mesh that both codes took, VASP's gap with the supercell's PAW files differs from our DFT code's in HSE06 by −0.008 eV (−0.2%), and in DD-RSH-CAM by −0.045 eV (−0.7%). The conduction-band bottom is set by our DFT code's gap, so depths below it from VASP's cells would change by as much against VASP's own.", "DD-RSH-CAM's share of exact exchange comes from the electronic permittivity in r²SCAN, and wasn't made self-consistent. Fitted to the screening in the random-phase approximation on r²SCAN's bands, its inverse range is 1.44 Å⁻¹.", "The search can still miss a lower structure. In 91 settled defects of a random sample, twelve further random starting structures at each charge that they held lowered the least energy at some Fermi level by over 0.1 eV in 11, in r²SCAN's first supercell. The median of those falls was 0.4 eV (17% of the gap), and the largest 1.9 eV. Counting unstable charges too, 27 of 424 states fell by over 0.1 eV. This record's values include no such further random structures.", "To scale any error here, 0.1 eV is 1.9% of this crystal's gap in HSE06. The tests and other runs of ours that the methods' notes cite mostly used earlier builds of the programs."], "on r²SCAN": ["Aligned by the mean electrostatic potential, HSE06's valence-band top lies 0.63 eV below r²SCAN's, and its conduction-band bottom 0.11 eV above r²SCAN's, whose gap is 4.48 eV with the supercell's settings. Unless it is said below, a deep level stays put while those edges move, so its depth changes by that edge's shift.", "With r²SCAN, VASP also relaxed the states that are stable or nearly so in a larger supercell, of 128 atoms whose images lie 11.8 Å apart, and corrected them likewise. That changed their energies by −0.03 eV at −1, +0.05 eV at −1 with the hole trapped and +0.11 eV at −2. The results include those changes, while the structures and the relaxation that follows a capture are the first cell's. Any other charge takes the change of the nearest one that was repeated without a trapped carrier. Counting from the valence-band top, the first cell alone gave (0/−1) not settled; (−1/−2) at 2.20 eV. A still larger cell might move the formation energy by up to as much again, either way.", "The level (0/−1) isn't given: a further hole may well be held like the one before it, but this method can't show how deeply. At the level (−1/−2) the hole is localised on a single N (one with 2 Al, 1 Ga and 1 Na neighbours). Its energy is taken from the orbital that it empties, in the distorted cell with that orbital filled, since r²SCAN would spread it out, and moves with the valence-band top from r²SCAN to HSE06. It isn't known whether the defect can turn positive.", "At a charge of −2, it has 4 N at 2.17 to 2.21 Å, where Al had 4 N at 1.89 Å. At a charge of −1 the defect has the localised hole. 68% of its orbital is on one N. The N's 2 bonds to Al, of 1.80 Å, lengthen by 0.07 Å, its bond to Ga, of 1.88 Å, lengthens by 0.07 Å, and its bond to Na, of 2.17 Å, lengthens by 0.03 Å.", "These energies put the crystal 2 meV per atom above its competing phases of other formulas, which is within the functional's error, so it is taken as level with them, which narrows the chemical potentials' range or fixes them.", "At a charge of −1 the defect can capture an electron from the conduction-band bottom, which frees 2.98 eV. The atoms then move, by 1.2 amu^½ Å in mass-weighted distance, and give 0.62 eV to phonons, so the emission peaks at 2.35 eV. Of that relaxation, 0.21 eV is the correction for the cell's size, mostly for the ions' polarisation beyond it. The motion and its forces are only those within the cell. By the forces that set off that motion, the phonons' mean energy is 75 meV, and so the Huang–Rhys factor is 8.3. That makes the band 0.51 eV wide at half its height in the cold, and 0.54 eV at 300 K. The two states' parabolas cross 2.2 eV up, which is the classical barrier to capture without light. Any error in HSE06's gap passes into these energies. Stiff modes rule the phonons' mean energy, so the Huang–Rhys factor is a lower bound. In our tests of an earlier version of this method in GaN, emission peaks were 0.15 to 0.9 eV too low, or 4 to 26% of its gap.", "These further numbers aren't settled. States at a charge of +1 and 0 aren't counted, since this method can't put a further, loosely held hole on the same footing as the trapped first one. If they are counted, then by r²SCAN's own states, at +2, +1, 0, −1 and −2, without the trapped one, (+1/0) lies 1.04 eV above the valence-band top, and (0/−1) lies 1.51 eV above the valence-band top.", "These numbers aren't settled, and are only for information. With the Fermi level at the valence-band top, the formation energy came out at 6.49 eV or less at a charge of 0. A bound isn't a run's energy, but that of the next charge with a weakly bound carrier added.", "N₂ is taken as no richer than at 1000 K and 1 bar, and all else is at 0 K. With the Fermi level less than 0.78 eV below the conduction-band bottom its energy is below zero, so it would form until it had pushed the Fermi level back.", "The supercell's shape and volume were held, and the strain around this Na reaches its images, so the formation energies may be too high or too low.", "HSE06 often makes so wide a gap too narrow, by a few tenths of an eV or, in the widest, by over 2 eV, so levels may lie further from one edge or both than is given, and one just inside the true gap may be missed. The edges' error also passes into the formation energies of charged states, and of those with a shallow or localised carrier.", "The chemical potentials rest on energies at 0 K in r²SCAN, by our DFT code, of the elements, the host and any competing phases, each relaxed within its symmetry and searched for lower magnetic states in small cells. Those phases were picked from lists of known and predicted crystals by earlier calculations and learned potentials' estimates, so one may have been missed. Unmeasured cells that seem to be only the host with a little of the guest weren't counted."], "on HSE06": ["Our DFT code then relaxed the perfect cell and seven of the defect's structures in HSE06, on the same lattice. The perfect cell's atoms moved by up to 0.01 Å, which gained 0.01 eV, and the defect's structures were given the same moves beforehand. The valence-band top and the gap of 5.23 eV are HSE06's by our DFT code for the crystal's own cell, whose atoms were relaxed likewise, but on a k-mesh and with its symmetry kept. That hardly changed the gap.", "At each structure's end our DFT code searched for a lower electronic state, with the net spin free. The atoms were held in that search, so it can miss a state that is lower only once they have moved. For the states that count it found none more than 0.03 eV lower.", "At a charge of 0 the defect was also relaxed from this hybrid's state at a charge of −1, with a further hole put on another N nearby, which gave the state that counts, whose gain on relaxing is from there. It takes the larger supercell's change at −1, whatever is said of its own charge.", "With r²SCAN, VASP also relaxed the states that are stable or nearly so in a larger supercell, of 128 atoms whose images lie 11.8 Å apart, and corrected them likewise. That changed their energies by +0.05 eV at −1 and +0.11 eV at −2. HSE06 wasn't run in that cell, and its energies at those charges are given the same changes. Any other charge takes the change of the nearest one that was repeated without a trapped carrier. Where its own hole is spread and not trapped, that state takes the change of the one without it.", "As the Fermi level rises through the gap, the defect's charge goes from +1 to 0, then −1, then −2. (+1/0) lies 0.82 eV above the valence-band top and 4.41 eV below the conduction-band bottom. (0/−1) lies 1.29 eV above the valence-band top and 3.94 eV below the conduction-band bottom. (−1/−2) lies 1.82 eV above the valence-band top and 3.41 eV below the conduction-band bottom.", "Counting from the valence-band top, the study from r²SCAN's energies, in the same gap, has (0/−1) not settled; (−1/−2) at 2.25 eV. That study's energy at a charge of −1 isn't plain r²SCAN's, whose self-interaction tends to spread a carrier. The trapped hole's energy is taken from its orbital, as calculated in the same structure without that carrier.", "At a charge of −2, it has 4 N at 2.17 to 2.22 Å, where Al had 4 N at 1.90 Å. At a charge of −1, with one unpaired electron and 69% of the atoms' spin on one N, it has 4 N at 2.17 to 2.22 Å, where Al had 4 N at 1.90 Å. At a charge of 0, with two unpaired electrons and 67% of the atoms' spin on two N, it has 4 N at 2.17 to 2.22 Å, where Al had 4 N at 1.90 Å. At a charge of +1, with three unpaired electrons and 73% of the atoms' spin on four N, it has 4 N at 2.19 to 2.23 Å, where Al had 4 N at 1.90 Å.", "The defect's own relaxation in HSE06 gained 0.07 eV at +2, 0.03 eV at +1, 0.43 eV at 0, 0.01 eV at −1 and 0.01 eV at −2. With self-interaction taken out, the study in r²SCAN traps a hole 2.25 eV from the valence-band top, at a charge of −1. Methods can differ by half an eV or more on such a carrier, even on one structure.", "At a charge of −1 the defect can capture an electron from the conduction-band bottom, which frees 3.41 eV. The atoms then move, by 1.3 amu^½ Å in mass-weighted distance, and give 0.77 eV to phonons, so the emission peaks at 2.65 eV. Of that relaxation, 0.21 eV is the correction for the cell's size, mostly for the ions' polarisation beyond it. The motion and its forces are only those within the cell. By the forces that set off that motion, the phonons' mean energy is 74 meV, and so the Huang–Rhys factor is 10. That makes the band 0.56 eV wide at half its height in the cold, and 0.59 eV at 300 K. The two states' parabolas cross 2.3 eV up, which is the classical barrier to capture without light. Any error in HSE06's gap passes into these energies. Stiff modes rule the phonons' mean energy, so the Huang–Rhys factor is a lower bound. This hybrid's light, as it's calculated here, wasn't checked against measurement.", "HSE06 often makes so wide a gap too narrow, by a few tenths of an eV or, in the widest, by over 2 eV, so levels may lie further from one edge or both than is given, and one just inside the true gap may be missed.", "The search can miss holes that are trapped on separate anions, and the hybrid was given a further start for them only where its notes say so, on one choice of atoms. So a state with several holes may lie lower than any here, by some tenths of an eV or more, which would move or add levels on the valence band's side.", "A further hole began with its spin parallel to the others. "], "on DD-RSH-CAM": ["Our DFT code then relaxed the perfect cell and seven of the defect's structures in DD-RSH-CAM, on the same lattice. The perfect cell's atoms moved by up to 0.01 Å, which gained 0.00 eV, and the defect's structures were given the same moves beforehand. The valence-band top and the gap of 5.99 eV are DD-RSH-CAM's by our DFT code for the crystal's own cell, whose atoms were relaxed likewise, but on a k-mesh and with its symmetry kept. That hardly changed the gap. DD-RSH-CAM's share of exact exchange falls from 100% at short range to 23% at long range, which is the inverse of the crystal's electronic permittivity, and is half way between at 0.3 Å.", "At each structure's end our DFT code searched for a lower electronic state, with the net spin free. The atoms were held in that search, so it can miss a state that is lower only once they have moved. For the states that count it found none more than 0.03 eV lower.", "At a charge of 0 the defect was also relaxed from this hybrid's state at a charge of −1, with a further hole put on another N nearby, which gave the state that counts, whose gain on relaxing is from there. It takes the larger supercell's change at −1, whatever is said of its own charge.", "With r²SCAN, VASP also relaxed the states that are stable or nearly so in a larger supercell, of 128 atoms whose images lie 11.8 Å apart, and corrected them likewise. That changed their energies by +0.05 eV at −1 and +0.11 eV at −2. DD-RSH-CAM wasn't run in that cell, and its energies at those charges are given the same changes. Any other charge takes the change of the nearest one that was repeated without a trapped carrier. Where its own hole is spread and not trapped, that state takes the change of the one without it.", "As the Fermi level rises through the gap, the defect's charge goes from +1 to 0, then −1, then −2. (+1/0) lies 1.49 eV above the valence-band top and 4.50 eV below the conduction-band bottom. (0/−1) lies 1.94 eV above the valence-band top and 4.05 eV below the conduction-band bottom. (−1/−2) lies 2.50 eV above the valence-band top and 3.49 eV below the conduction-band bottom.", "Counting from the valence-band top, the study from r²SCAN's energies, in HSE06's gap of 5.2 eV, has (0/−1) not settled; (−1/−2) at 2.25 eV. That puts (−1/−2) 2.98 eV below HSE06's conduction-band bottom. That study's energy at a charge of −1 isn't plain r²SCAN's, whose self-interaction tends to spread a carrier. The trapped hole's energy is taken from its orbital, as calculated in the same structure without that carrier.", "At a charge of −2, it has 4 N at 2.17 to 2.22 Å, where Al had 4 N at 1.90 Å. At a charge of −1, with one unpaired electron and 73% of the atoms' spin on one N, it has 4 N at 2.17 to 2.23 Å, where Al had 4 N at 1.90 Å. At a charge of 0, with two unpaired electrons and 72% of the atoms' spin on two N, it has 4 N at 2.16 to 2.23 Å, where Al had 4 N at 1.90 Å. At a charge of +1, with three unpaired electrons and 72% of the atoms' spin on three N, it has 4 N at 2.21 Å, where Al had 4 N at 1.90 Å.", "The defect's own relaxation in DD-RSH-CAM gained 0.13 eV at +2, 0.13 eV at +1, 0.32 eV at 0, 0.39 eV at −1 and 0.01 eV at −2. With self-interaction taken out, the study in r²SCAN traps a hole 2.25 eV from the valence-band top, at a charge of −1. Methods can differ by half an eV or more on such a carrier, even on one structure.", "At a charge of −1 the defect can capture an electron from the conduction-band bottom, which frees 3.49 eV. The atoms then move, by 1.3 amu^½ Å in mass-weighted distance, and give 0.74 eV to phonons, so the emission peaks at 2.75 eV. Of that relaxation, 0.19 eV is the correction for the cell's size, mostly for the ions' polarisation beyond it. The motion and its forces are only those within the cell. By the forces that set off that motion, the phonons' mean energy is 75 meV, and so the Huang–Rhys factor is 9.8. That makes the band 0.55 eV wide at half its height in the cold, and 0.58 eV at 300 K. The two states' parabolas cross 2.6 eV up, which is the classical barrier to capture without light. Any error in DD-RSH-CAM's gap passes into these energies. Stiff modes rule the phonons' mean energy, so the Huang–Rhys factor is a lower bound. This hybrid's light, as it's calculated here, wasn't checked against measurement.", "The search can miss holes that are trapped on separate anions, and the hybrid was given a further start for them only where its notes say so, on one choice of atoms. So a state with several holes may lie lower than any here, by some tenths of an eV or more, which would move or add levels on the valence band's side.", "A further hole began with its spin parallel to the others. "]}, "run_times": ["HSE06 single point, with a search for lower states, in our DFT code, 2 runs (64 atoms): 75 to 151 s each on 8 vCPUs (Intel Xeon).", "HSE06 relaxation, with a search for lower states, in our DFT code, 8 runs (64 atoms): 97 to 638 s each on 8 vCPUs (AMD EPYC, Intel Xeon).", "HSE06 band edges of the host in our DFT code (16 atoms): 16 s on 16 vCPUs (AMD EPYC).", "HSE06 relaxation of the host's own cell in our DFT code (16 atoms): 155 s on 8 vCPUs (Intel Xeon).", "HSE06 band edges of the host in our DFT code (16 atoms): 84 s on 8 vCPUs (Intel Xeon).", "DD-RSH-CAM single point, with a search for lower states, in our DFT code, 2 runs (64 atoms): 57 to 236 s each on 8 vCPUs (AMD EPYC, Intel Xeon).", "DD-RSH-CAM relaxation, with a search for lower states, in our DFT code, 8 runs (64 atoms): 174 to 1,471 s each on 8 vCPUs (AMD EPYC, Intel Xeon).", "DD-RSH-CAM band edges of the host in our DFT code (16 atoms): 28 s on 16 vCPUs (AMD EPYC).", "DD-RSH-CAM relaxation of the host's own cell in our DFT code (16 atoms): 94 s on 8 vCPUs (AMD EPYC).", "DD-RSH-CAM band edges of the host in our DFT code (16 atoms): 79 s on 8 vCPUs (AMD EPYC).", "HSE06 single point of a reference in our DFT code, 2 runs (1 atoms): 12 to 16 s each on 8 vCPUs (AMD EPYC).", "r²SCAN single point, with a search for lower states, in our DFT code, 3 runs (64 atoms): 30 to 71 s each on 8 vCPUs (AMD EPYC, Intel Xeon).", "r²SCAN single point of a reference in our DFT code, 2 runs (1 atoms): 2 to 3 s each on 8 vCPUs (AMD EPYC)."]}